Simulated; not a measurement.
{"formula": "La3CF5", "space_group": "C2/c", "property": "electric field gradients and quadrupole couplings", "method": {"name": "r²SCAN", "program": "dft", "known_error": "In our tests on 74 crystals, 83 quadrupole couplings of various elements lay typically 10% from the measured ones, and within 25% four times in five, though small ones can be far off."}, "notes": ["The gradients are for atoms at rest. Vzz is the tensor's principal value of largest size. A coupling is the size of eQVzz/h, for the isotope's tabulated quadrupole moment Q (Stone, IAEA, INDC(NDS)-0833, 2021). A site's number counts its element's sites in the structure's order.", "The remaining notes are on the crystal's structure and ground state.", "The gap of a halide in r²SCAN is typically 25 to 35% too narrow, by our tests."], "caution": "Some of these results are doubtful; see the notes after them.", "structure": {"cell": {"a": 11.84, "b": 8.364, "c": 13.842, "beta": 115.41}, "sites": [["La", "8f", 0.0735, 0.1123, 0.4269], ["La", "8f", 0.0742, 0.3593, 0.9186], ["La", "8f", 0.2325, 0.1246, 0.7334], ["C", "8f", 0.0411, 0.1339, 0.5867], ["F", "8f", 0.0455, 0.3908, 0.0902], ["F", "8f", 0.1299, 0.3847, 0.7617], ["F", "8f", 0.1348, 0.1366, 0.2553], ["F", "8f", 0.2045, 0.3795, 0.4203], ["F", "8f", 0.2205, 0.1326, 0.915]], "relaxed_in": "r²SCAN", "starting_structure": "a guess, made by putting other elements into another crystal's structure, and relaxing or resizing it with learned potentials"}, "values": {"sites": {"La1": {"Vzz_1e21_V_per_m2": 12.2, "asymmetry": 0.49, "Vzz_axis": "at 85° to its shortest bond (to C)", "isotope": "139La", "quadrupole_coupling_size_MHz": 60.7, "highest_NQR_line_MHz": 12.7}, "La2": {"Vzz_1e21_V_per_m2": -11.8, "asymmetry": 0.22, "Vzz_axis": "towards a neighbouring C", "isotope": "139La", "quadrupole_coupling_size_MHz": 58.8, "highest_NQR_line_MHz": 12.5}, "La3": {"Vzz_1e21_V_per_m2": -9.73, "asymmetry": 0.27, "Vzz_axis": "towards a neighbouring C", "isotope": "139La", "quadrupole_coupling_size_MHz": 48.5, "highest_NQR_line_MHz": 10.3}, "C": {"Vzz_1e21_V_per_m2": 0.62, "asymmetry": 0.71}, "F1": {"Vzz_1e21_V_per_m2": -1.07, "asymmetry": 0.74}, "F2": {"Vzz_1e21_V_per_m2": 0.92, "asymmetry": 0.56}, "F3": {"Vzz_1e21_V_per_m2": -0.45, "asymmetry": 0.93}, "F4": {"Vzz_1e21_V_per_m2": -0.77, "asymmetry": 0.57}, "F5": {"Vzz_1e21_V_per_m2": 0.72, "asymmetry": 0.68}}}, "ground_state": {"method": "r²SCAN", "program": "dft", "energy_above_hull_meV_per_atom": 0, "magnetic_order": "none"}, "notes_on_the_results": {"notes": ["Where the asymmetry is near 1, Vzz's sign and axis say little."]}, "run_times": {"this_property": ["r²SCAN single point with electric field gradients (36 atoms, 75 k-points): 19 s on 16 vCPUs (AMD EPYC)."]}}